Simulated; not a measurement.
{"material": "amorphous SiO₂/largely crystalline HfO₂ with an oxide layer of 50% Al and 50% Dy", "family": "dipole layers between amorphous silica and largely crystalline hafnia", "design": {"dopant": "Al", "codopant": "Dy", "share": 50}, "added_cations_1e14_per_cm2": {"Al": 3.63, "Dy": 3.63}, "method": "Learned potentials made this structure. NEP89 quenched the two films, and PET-MAD relaxed them, and then, with every mass set to 25 u, melted the middle of the stack at 5000 K, held it at 3200 K for 4.5 ps, cooled it to 1400 K in 9 ps and then to 100 K, and relaxed it. r²SCAN in our DFT code at 500 eV (PAW, Γ point, dipole correction) then relaxed it for up to 12 steps, towards 0.12 eV/Å. Atoms tagged 0 stayed where the potentials put them, and those tagged 2 moved as one body. The undoped stacks' and crystalline oxides' values were calculated beforehand in our DFT code, with the same PAW files. A threshold shift is the vacuum step of a blank, which is the same stack with a layer of HfO₂, less this stack's. The learned potential is poor for open 4f shells, so it melted Y in place of Dy, and only the DFT relaxation tells the two apart. There Dy is trivalent, with its 4f electrons held in the core, so their levels are left out of the gap.", "check_against_measurements": "This method missed its check: for six elements, differences between mean shifts were 0.32 V off, where 0.25 was allowed and predicting no change gives 0.44. That supports a large change's direction, and not its size. The other quantities are unchecked. Measured with Al alone, in other stacks: +40 mV for each 10¹⁴/cm² (Suarez-Segovia et al., IEEE Electron Device Letters), and +0.12 V for 0.56 nm of its oxide (Zheng et al., IEEE Transactions on Electron Devices, 2022). Measured with Dy alone, in other stacks: about −0.25 V from a 1 nm cap, of which an unknown share reached the interface (Van Elshocht et al., Journal of Vacuum Science and Technology B 27, 209, 2009).", "limits": "There is no silicon channel, gate metal or fixed charge, and the layer was put at the interface by hand. The potentials have no explicit long-range electrostatics. PET-MAD's energies favour large dipoles more than r²SCAN's do, so it probably exaggerates differences between layers. The slab's free faces can set its gap. The melt's height is fixed by an assumed volume for each oxide, which the added thickness mostly repeats.", "note": "This is one small glass. Its step scatters from glass to glass by 0.6 to 1.2 V, depending on the layer, so only the mean of many is a prediction. A state's shares are as our DFT code divides it among the atoms, and another division would give other shares.", "caution": "Some of these results are doubtful; see the notes after them.", "zero_of_the_shifts": "The blank only adds HfO₂ to HfO₂, which should shift nothing, yet its vacuum step lies 0.26 ± 0.05 V from that of the stack with no layer, for an unknown cause. So the zero of these shifts is unsure by about that much, and those from the blank were mostly more negative than the measured ones. This layer's mean shift is negative from the blank and positive from the stack with no layer, so the calculation doesn't show which way it moves a threshold.", "threshold_shift_of_all_cells_V": {"mean": -0.203, "standard_error": 0.077, "cells": 127, "mean_from_the_stack_with_no_layer": 0.067}, "r2SCAN": {"vacuum_step_hafnia_less_silica_eV": -1.386, "slab_gap_eV": 4.277, "highest_filled_state_shares": {"O": 0.94, "Si": 0.0, "Hf": 0.06, "Dy": 0.0, "Al": 0.0}, "lowest_empty_state_shares": {"O": 0.39, "Si": 0.0, "Hf": 0.61, "Dy": 0.0, "Al": 0.0}, "threshold_shift_V": 0.652, "largest_force_left_eV_per_angstrom": 0.099, "dopants": {"Al": {"effective_coordination_number": 4.2, "oxygen_bond_angstrom": 1.796, "share_of_its_oxygens_on_Si": 0.31, "share_of_its_oxygens_on_Hf": 0.62}, "Dy": {"effective_coordination_number": 5.57, "oxygen_bond_angstrom": 2.278, "share_of_its_oxygens_on_Si": 0.48, "share_of_its_oxygens_on_Hf": 0.65}}, "Si_O_Si_bridges": 41, "oxygens_on_one_Si": 14, "O_O_bonds": 0}, "structure_from_the_learned_potentials": {"cell_angstrom": [10.5, 10.5, 29.0], "elements": "O O Si O O O O O O O Si O O O Si Si O O Si Si O O Si Si O O Si O Si Si O Si Si Si Si Si O Si Si O Si O Si O O O O O Si O O O O O O Si O O O O O O O Si O O Si O O O O O O Hf Hf Hf O O O Hf O O O O O Hf O O O Hf Hf Hf O O O Hf O O O O O Hf O O O O O O O Hf O O O O Hf O Hf O O Hf Hf O O O Hf O O O O O Hf O Hf Hf Hf Hf O Hf O O O Hf O Hf O O Dy O O Dy O Dy O O Al O O Al Dy O Al O Al O", "tags": "10100010110100101111011010000011100011111111101011110000100000100001011122112221211122111112122221211212212122121111121221112222222111121112222111111111111111111111", "positions_angstrom": [[8.471, 8.734, 10.195], [10.096, 2.97, 6.217], [0.305, 0.728, 11.189], [10.276, 7.886, 8.34], [8.275, 9.634, 7.697], [0.673, 5.413, 7.458], [8.327, 4.221, 10.643], [6.567, 9.819, 5.552], [1.235, 6.269, 9.926], [1.511, 1.345, 12.007], [7.968, 6.648, 6.566], [4.648, 4.328, 12.544], [10.433, 0.871, 7.761], [6.603, 4.826, 8.558], [5.217, 5.827, 12.325], [10.237, 1.318, 6.207], [3.866, 2.088, 11.286], [8.432, 1.377, 13.89], [8.858, 10.372, 13.342], [1.591, 4.992, 10.895], [8.426, 7.992, 5.71], [10.053, 3.492, 14.056], [5.149, 2.912, 11.915], [3.906, 7.888, 8.116], [4.024, 8.469, 9.613], [9.047, 0.356, 5.582], [1.273, 0.52, 8.592], [5.052, 3.951, 6.736], [8.095, 9.594, 6.084], [8.754, 8.41, 8.648], [5.655, 2.004, 13.132], [4.499, 8.386, 11.142], [3.175, 2.652, 9.872], [2.573, 0.771, 6.052], [4.541, 2.48, 7.187], [5.128, 10.182, 6.217], [3.77, 9.423, 12.111], [9.381, 2.322, 14.89], [7.662, 8.483, 11.6], [6.275, 5.721, 11.102], [6.832, 4.529, 10.148], [4.068, 6.923, 11.867], [2.768, 2.345, 15.926], [2.847, 4.21, 10.166], [1.768, 5.155, 12.502], [2.347, 10.496, 7.488], [7.558, 9.785, 12.605], [4.578, 6.407, 7.967], [9.602, 3.34, 10.191], [0.362, 3.973, 10.898], [6.085, 3.173, 10.647], [9.669, 1.771, 10.579], [7.896, 7.128, 8.135], [5.435, 1.147, 6.899], [3.135, 2.264, 6.391], [9.962, 4.317, 7.179], [10.012, 10.291, 12.232], [4.354, 2.448, 8.794], [2.32, 7.533, 7.877], [6.473, 6.124, 6.209], [8.878, 5.3, 6.456], [1.109, 0.936, 5.372], [6.104, 8.352, 11.172], [0.96, 6.769, 8.352], [9.624, 3.639, 8.626], [4.681, 8.892, 7.102], [5.628, 5.337, 7.359], [1.898, 1.898, 9.25], [3.78, 10.468, 5.293], [8.394, 7.341, 12.466], [2.026, 9.664, 14.32], [0.809, 10.246, 9.932], [5.739, 5.718, 21.696], [6.994, 2.216, 23.278], [5.7, 5.702, 19.585], [5.737, 2.281, 19.617], [8.462, 5.721, 21.883], [5.74, 2.217, 21.696], [5.702, 0.468, 23.653], [0.693, 9.858, 15.754], [5.7, 7.473, 23.652], [1.869, 0.705, 19.61], [9.671, 5.37, 17.882], [7.197, 6.567, 18.602], [0.447, 3.969, 23.644], [9.579, 7.469, 22.171], [10.431, 7.712, 16.224], [10.128, 7.51, 19.663], [6.969, 4.056, 19.453], [3.445, 0.316, 18.44], [6.166, 2.326, 15.091], [6.996, 9.215, 23.278], [6.075, 4.233, 15.566], [3.215, 2.22, 21.892], [5.743, 9.214, 21.694], [9.577, 3.969, 22.17], [0.448, 0.468, 23.645], [7.386, 1.82, 18.594], [8.464, 9.218, 21.884], [4.446, 7.29, 19.894], [9.45, 9.378, 14.53], [4.326, 7.472, 22.182], [5.331, 7.252, 16.316], [8.144, 7.467, 23.701], [2.889, 3.969, 23.704], [6.709, 0.667, 16.117], [5.701, 3.971, 23.653], [1.812, 3.903, 19.414], [8.142, 3.969, 23.696], [1.739, 9.218, 23.278], [9.975, 2.321, 18.036], [0.447, 7.469, 23.645], [4.483, 3.951, 20.077], [9.729, 3.943, 20.019], [8.506, 3.649, 18.221], [1.772, 6.286, 18.066], [0.591, 2.218, 19.646], [0.49, 5.713, 21.688], [7.927, 6.506, 15.721], [1.74, 5.717, 23.276], [6.996, 5.719, 23.277], [2.681, 7.572, 16.064], [4.662, 0.559, 20.038], [4.255, 2.27, 18.213], [9.578, 0.47, 22.172], [3.212, 9.221, 21.892], [2.888, 0.47, 23.707], [3.213, 5.72, 21.89], [0.487, 2.217, 21.69], [8.143, 0.468, 23.699], [4.328, 0.47, 22.183], [9.841, 0.472, 20.061], [8.661, 7.241, 17.537], [0.621, 9.403, 19.534], [5.965, 9.274, 16.23], [4.329, 3.971, 22.181], [2.414, 8.913, 18.723], [3.69, 7.426, 17.922], [0.863, 5.64, 14.93], [0.489, 9.214, 21.69], [8.46, 2.218, 21.884], [1.741, 2.218, 23.276], [2.887, 7.469, 23.705], [0.498, 5.565, 19.458], [4.639, 9.376, 17.651], [5.619, 6.416, 13.783], [9.486, 7.001, 14.259], [4.341, 5.424, 18.061], [10.271, 1.144, 15.597], [3.178, 0.779, 13.213], [4.26, 1.909, 15.396], [8.62, 0.578, 17.374], [4.939, 9.548, 14.602], [8.319, 2.824, 16.059], [3.378, 3.915, 18.419], [2.112, 2.738, 14.457], [2.278, 0.892, 16.65], [6.201, 5.963, 15.435], [3.633, 8.037, 14.11], [2.562, 3.628, 16.853], [1.179, 4.192, 13.917], [7.795, 8.999, 17.215], [1.285, 6.547, 16.358], [10.469, 9.822, 17.697]]}, "structure_after_r2SCAN": {"cell_angstrom": [10.5, 10.5, 29.0], "elements": "O O Si O O O O O O O Si O O O Si Si O O Si Si O O Si Si O O Si O Si Si O Si Si Si Si Si O Si Si O Si O Si O O O O O Si O O O O O O Si O O O O O O O Si O O Si O O O O O O Hf Hf Hf O O O Hf O O O O O Hf O O O Hf Hf Hf O O O Hf O O O O O Hf O O O O O O O Hf O O O O Hf O Hf O O Hf Hf O O O Hf O O O O O Hf O Hf Hf Hf Hf O Hf O O O Hf O Hf O O Dy O O Dy O Dy O O Al O O Al Dy O Al O Al O", "tags": "10100010110100101111011010000011100011111111101011110000100000100001011122112221211122111112122221211212212122121111121221112222222111121112222111111111111111111111", "positions_angstrom": [[8.439, 8.784, 10.166], [10.096, 2.97, 6.217], [0.287, 0.711, 11.157], [10.276, 7.886, 8.34], [8.275, 9.634, 7.697], [0.673, 5.413, 7.458], [8.323, 4.236, 10.646], [6.567, 9.819, 5.552], [1.21, 6.301, 9.914], [1.467, 1.316, 12.007], [7.968, 6.648, 6.566], [4.601, 4.431, 12.502], [10.433, 0.871, 7.761], [6.603, 4.826, 8.558], [5.185, 5.923, 12.266], [10.237, 1.318, 6.207], [3.826, 2.154, 11.295], [8.397, 1.496, 13.606], [8.757, 10.465, 13.179], [1.582, 5.033, 10.864], [8.426, 7.992, 5.71], [9.899, 3.659, 13.786], [5.102, 3.006, 11.892], [3.906, 7.888, 8.116], [3.947, 8.551, 9.569], [9.047, 0.356, 5.582], [1.273, 0.52, 8.592], [5.052, 3.951, 6.736], [8.095, 9.594, 6.084], [8.754, 8.41, 8.648], [5.664, 2.174, 13.13], [4.425, 8.471, 11.087], [3.158, 2.676, 9.853], [2.573, 0.771, 6.052], [4.541, 2.48, 7.187], [5.128, 10.182, 6.217], [3.683, 9.499, 12.046], [9.255, 2.476, 14.617], [7.566, 8.552, 11.522], [6.269, 5.78, 11.069], [6.834, 4.566, 10.146], [4.029, 7.001, 11.8], [2.586, 2.67, 15.772], [2.825, 4.239, 10.123], [1.76, 5.304, 12.444], [2.347, 10.496, 7.488], [7.441, 9.877, 12.484], [4.578, 6.407, 7.967], [9.604, 3.354, 10.196], [0.366, 3.993, 10.906], [6.048, 3.235, 10.632], [9.669, 1.782, 10.56], [7.896, 7.128, 8.135], [5.435, 1.147, 6.899], [3.135, 2.264, 6.391], [9.962, 4.317, 7.179], [9.944, 10.241, 12.127], [4.354, 2.448, 8.794], [2.32, 7.533, 7.877], [6.473, 6.124, 6.209], [8.878, 5.3, 6.456], [1.109, 0.936, 5.372], [6.026, 8.429, 11.057], [0.96, 6.769, 8.352], [9.624, 3.639, 8.626], [4.681, 8.892, 7.102], [5.628, 5.337, 7.359], [1.887, 1.906, 9.245], [3.78, 10.468, 5.293], [8.25, 7.403, 12.396], [1.925, 9.758, 14.288], [0.813, 10.23, 9.914], [5.511, 6.06, 21.446], [6.765, 2.558, 23.028], [5.53, 6.067, 19.355], [5.539, 2.638, 19.37], [8.234, 6.062, 21.633], [5.511, 2.559, 21.446], [5.473, 0.809, 23.402], [0.492, 10.013, 15.588], [5.472, 7.815, 23.402], [1.656, 1.024, 19.396], [9.496, 5.698, 17.674], [7.059, 7.001, 18.502], [0.219, 4.311, 23.394], [9.35, 7.81, 21.921], [10.356, 7.939, 16.092], [9.887, 7.837, 19.424], [6.754, 4.419, 19.156], [3.243, 0.643, 18.222], [6.004, 2.664, 15.062], [6.768, 9.557, 23.028], [6.027, 4.534, 15.744], [2.986, 2.561, 21.642], [5.514, 9.556, 21.444], [9.348, 4.31, 21.92], [0.219, 0.81, 23.395], [7.194, 2.186, 18.351], [8.235, 9.56, 21.634], [4.226, 7.628, 19.676], [9.279, 9.522, 14.432], [4.098, 7.813, 21.932], [5.175, 7.587, 16.105], [7.915, 7.809, 23.451], [2.66, 4.311, 23.454], [6.517, 0.976, 15.972], [5.472, 4.313, 23.403], [1.606, 4.205, 19.195], [7.913, 4.31, 23.446], [1.51, 9.559, 23.028], [9.784, 2.687, 17.767], [0.218, 7.81, 23.395], [4.278, 4.302, 19.841], [9.494, 4.246, 19.775], [8.284, 4.0, 17.915], [1.6, 6.59, 17.946], [0.364, 2.546, 19.393], [0.262, 6.054, 21.438], [7.804, 6.796, 15.695], [1.512, 6.058, 23.026], [6.767, 6.06, 23.027], [2.573, 7.578, 15.85], [4.468, 0.91, 19.802], [4.056, 2.617, 17.991], [9.349, 0.811, 21.922], [2.983, 9.563, 21.642], [2.659, 0.811, 23.457], [2.984, 6.062, 21.64], [0.258, 2.558, 21.44], [7.915, 0.809, 23.449], [4.1, 0.811, 21.933], [9.617, 0.813, 19.795], [8.58, 7.67, 17.499], [0.437, 9.751, 19.316], [5.796, 9.585, 16.061], [4.1, 4.313, 21.931], [2.179, 9.254, 18.414], [3.494, 7.752, 17.707], [0.599, 5.779, 14.812], [0.26, 9.556, 21.44], [8.232, 2.56, 21.634], [1.512, 2.56, 23.026], [2.658, 7.811, 23.455], [0.291, 5.855, 19.257], [4.439, 9.7, 17.446], [5.577, 6.527, 13.717], [9.318, 7.137, 14.203], [4.18, 5.77, 17.839], [10.117, 1.339, 15.42], [3.155, 0.847, 13.24], [4.09, 2.25, 15.264], [8.452, 0.911, 17.171], [4.725, 9.859, 14.454], [8.172, 3.023, 15.752], [3.192, 4.273, 18.216], [1.924, 2.945, 14.308], [2.11, 1.236, 16.506], [6.118, 6.242, 15.412], [3.586, 8.15, 14.012], [2.379, 4.003, 16.641], [1.01, 4.379, 13.775], [7.613, 9.328, 17.013], [1.127, 6.675, 16.211], [10.197, 10.046, 17.513]]}, "notes_on_the_results": {"known_limit": "Where our DFT code holds a lanthanide's 4f shell in the core, it uses pslibrary's PAW files with an added f projector. That projector was set by agreement with VASP, so a repeat in VASP isn't wholly independent. "}, "run_times": ["melt and quench of 2 cells with the learned potential PET-MAD, 64 runs (164 atoms): 2,225 to 6,183 s each on 4 vCPUs (AMD EPYC, Intel Xeon).", "r²SCAN relaxation in our DFT code, 128 runs (164 atoms): 113 to 864 s each on 16 vCPUs (AMD EPYC, Intel Xeon).", "HSE06 single point in our DFT code, 4 runs (164 atoms): 510 to 821 s each on 16 vCPUs (AMD EPYC, Intel Xeon)."]}